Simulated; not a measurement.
{"formula": "Ca3Ni4Sn4", "space_group": "I-43m", "property": "Mössbauer parameters", "of": {"nucleus": "119Sn"}, "method": {"name": "r²SCAN", "program": "dft", "known_error": "In our tests its isomer shifts missed 27 measured ones by 0.12 mm/s on average, and its splittings were typically a quarter off, and too large for tin(II)."}, "notes": ["The parameters are for atoms at rest. Velocities are for the γ ray of 23.87 keV. The splitting has the sign of eQVzz, for the excited level's tabulated quadrupole moment Q of −132 mb (Stone, IAEA, INDC(NDS)-0833, 2021).", "The hyperfine field rests on the calculated magnetic order, leaves out its orbital and dipolar parts, and isn't given as a value. At Sb in Pd₂MnSb it was 15% too large (Phys. Rev. C 13, OSTI 7362589).", "The isomer shift is against CaSnO₃ or SnO₂, from the density at the nucleus by a straight line that is fitted to the measured shifts of 27 sites. How well it ranks similar crystals hasn't been tested.", "Spin–orbit coupling is left out, which can move the gradients at and beside Sn. In our tests it moved some heavy elements' by next to nothing, and Bi's in Bi₂Se₃ by over half.", "The gradients are those of the magnetic state, whose order, uneven filling of the orbitals or slight distortion can give a site a gradient or an asymmetry that the structure's symmetry forbids."], "caution": "The crystal's structure or ground state is in some doubt; see the notes after the results.", "values": {"sites": {"Sn": {"isomer_shift_mm_per_s": 1.84, "quadrupole_splitting_mm_per_s": 1.62, "Vzz_1e21_V_per_m2": -19.5, "asymmetry": 0, "Vzz_axis": "along ⟨111⟩ (towards a neighbouring Ni)", "contact_hyperfine_field_T": null}}}, "structure": {"cell": {"a": 7.718}, "sites": [["Ca", "6b", 0, 0.5, 0.5], ["Ni", "8c", 0.1197, 0.1197, 0.1197], ["Sn", "8c", 0.3031, 0.3031, 0.3031]], "relaxed_in": "r²SCAN", "starting_structure": "a calculated one from the Alexandria database"}, "ground_state": {"method": "r²SCAN", "program": "dft", "energy_above_hull_meV_per_atom": 16, "magnetic_order": "ferromagnetic"}, "notes_on_the_results": {"notes": ["At Sn the calculation gives a contact hyperfine field of +8.3 T, counted as positive along the crystal's net spin moment.", "By Löwdin's projections, Sn's valence shell holds 1.48 s and 3.20 p electrons, of which the p orbital along the axis of Vzz holds 1.15 electrons, and the two across it 1.02 each on average. These counts move charge from anions to cations, so they compare only between sites with like neighbours, and to about 0.03 electron. In our tests an imbalance of under 0.2 electron followed the gradient poorly. In a few test crystals an s electron was worth about +3.6 mm/s of shift, and a p electron −0.4.", "The remaining notes are on the crystal's structure and ground state.", "DFT often gives a metal weak moments that the real one lacks, so this one's may not be real."]}, "run_times": {"this_property": ["r²SCAN single point with electric field gradients (11 atoms, 10×10×10 k-mesh, spin-polarised): 43 s on 16 vCPUs (AMD EPYC).", "r²SCAN single point with electric field gradients (11 atoms, 8×8×8 k-mesh, spin-polarised): 94 s on 4 vCPUs (AMD EPYC).", "r²SCAN single point (11 atoms, 8×8×8 k-mesh, spin-polarised): 1.9 min on 4 vCPUs (AMD EPYC).", "Together these used 25 vCPU-minutes."]}}